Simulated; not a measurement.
{"series": "6.5 guests per nm² at the asymmetric 52.2° boundary (3 -4 0)/(2 -11 10) (Σ75) of NiAl (CsCl type)", "what_changes": "the guest", "about": "These values are gathered from the members' own records, and the series may have further members that aren't given here. A pair of members is compared in the methods that have both. The methods disagree on it if two put it in opposite orders, each by more than any stated margin, and it's otherwise too close to tell if one is within that margin. Signs are counted likewise. A percentage is null where the mean size is within the margin. Agreement between methods doesn't show that they're right.", "quantities": [{"quantity": "the added specific resistance at 300 K, in fΩ m²", "methods_and_checks": ["Plane-wave DFT, of one flat boundary in a small repeat, which r²SCAN relaxed from learned potentials' proposals. Clean, it has about 0.72 fΩ m² in r²SCAN. A resistance is from the Landauer transmission, and leaves out the perfect crystals' ballistic one. We found no usable measurement of what a known amount of an impurity adds to a boundary's resistance. On elemental metals' clean boundaries this method missed its lab check, as in earlier studies, since real polycrystals resisted up to several times as much. These energies haven't been compared with measurements."], "members": [{"member": "Al in place of Ni", "note": "The added resistance includes any change of the host's own form, which wasn't told apart from the guests' effect. The disturbed atoms spread over 14 Å, which leaves on average only 2 Å of undisturbed crystal between one boundary and the next, so thicker grains may give other values. Of the clean boundary. In r²SCAN, PBEsol and LAK: a crystal's potential in the slab strays from its bulk's by over 0.15 eV somewhere, so the slab may be too short.", "r²SCAN": 0.259, "PBEsol": 0.246, "LAK": 0.251}, {"member": "Ni in place of Al", "note": "The added resistance includes any change of the host's own form, which wasn't told apart from the guests' effect. Fewer than two of the independent searches ended on a form that r²SCAN puts within 0.03 J/m² of this one, so a lower one may well exist. Atoms in the middle between the two boundaries lie up to 0.2 Å from the crystal's sites, so the junction is strained where it meets the perfect crystals, and a longer cell may give other values. In r²SCAN, PBEsol and LAK: a crystal's potential in the slab strays from its bulk's by over 0.15 eV somewhere, so the slab may be too short.", "r²SCAN": 0.158, "PBEsol": 0.155, "LAK": 0.168}], "agreement": {"margin": 0.01, "all methods": {"on_each_member's_sign": {"agree": 2, "disagree": 0}, "on_each_pair's_order": {"agree": 1, "disagree": 0}}, "PBEsol against r²SCAN": {"on_each_member's_sign": {"agree": 2, "disagree": 0}, "on_each_pair's_order": {"agree": 1, "disagree": 0}, "mean_difference": -0.008, "mean_absolute_difference_as_percent_of_the_mean_size": 3.8, "mean_absolute_difference_in_changes_between_members_as_percent_of_their_mean_size": 9.9}, "LAK against r²SCAN": {"on_each_member's_sign": {"agree": 2, "disagree": 0}, "on_each_pair's_order": {"agree": 1, "disagree": 0}, "mean_difference": 0.001, "mean_absolute_difference_as_percent_of_the_mean_size": 4.3, "mean_absolute_difference_in_changes_between_members_as_percent_of_their_mean_size": 17.8}}}, {"quantity": "the segregation energy from the bulk, in eV for each guest, which favours the boundary if negative", "methods_and_checks": ["Plane-wave DFT, of one flat boundary in a small repeat, which r²SCAN relaxed from learned potentials' proposals. Clean, it has about 0.72 fΩ m² in r²SCAN. A resistance is from the Landauer transmission, and leaves out the perfect crystals' ballistic one. We found no usable measurement of what a known amount of an impurity adds to a boundary's resistance. On elemental metals' clean boundaries this method missed its lab check, as in earlier studies, since real polycrystals resisted up to several times as much. These energies haven't been compared with measurements."], "members": [{"member": "Al in place of Ni", "note": "The added resistance includes any change of the host's own form, which wasn't told apart from the guests' effect. The disturbed atoms spread over 14 Å, which leaves on average only 2 Å of undisturbed crystal between one boundary and the next, so thicker grains may give other values. Of the clean boundary. In r²SCAN, PBEsol and LAK: a crystal's potential in the slab strays from its bulk's by over 0.15 eV somewhere, so the slab may be too short.", "r²SCAN": -1.15, "PBEsol": -1.15, "RPBE": -1.06}, {"member": "Ni in place of Al", "note": "The added resistance includes any change of the host's own form, which wasn't told apart from the guests' effect. Fewer than two of the independent searches ended on a form that r²SCAN puts within 0.03 J/m² of this one, so a lower one may well exist. Atoms in the middle between the two boundaries lie up to 0.2 Å from the crystal's sites, so the junction is strained where it meets the perfect crystals, and a longer cell may give other values. In r²SCAN, PBEsol and LAK: a crystal's potential in the slab strays from its bulk's by over 0.15 eV somewhere, so the slab may be too short.", "r²SCAN": -0.49, "PBEsol": -0.47, "RPBE": -0.42}], "agreement": {"margin": 0.1, "all methods": {"on_each_member's_sign": {"agree": 2, "disagree": 0}, "on_each_pair's_order": {"agree": 1, "disagree": 0}}, "PBEsol against r²SCAN": {"on_each_member's_sign": {"agree": 2, "disagree": 0}, "on_each_pair's_order": {"agree": 1, "disagree": 0}, "mean_difference": 0.01, "mean_absolute_difference_as_percent_of_the_mean_size": 1.2, "mean_absolute_difference_in_changes_between_members_as_percent_of_their_mean_size": 3.0}, "RPBE against r²SCAN": {"on_each_member's_sign": {"agree": 2, "disagree": 0}, "on_each_pair's_order": {"agree": 1, "disagree": 0}, "mean_difference": 0.08, "mean_absolute_difference_as_percent_of_the_mean_size": 9.8, "mean_absolute_difference_in_changes_between_members_as_percent_of_their_mean_size": 3.0}}}]}